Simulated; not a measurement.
{"formula": "FeCoSi", "space_group": "Pnma", "property": "dilute substitutional solute", "of": {"solute": "As"}, "method": {"name": "r²SCAN supercell, relaxed in a fixed cell and corrected for its strain", "program": "dft", "known_error": "In pure non-magnetic metals, plain r²SCAN missed 22 measured heats of solution by 0.13 eV on average and up to 0.5, 32 changes of volume by 0.6 Å³ and up to 3.8, with transition metals' the worst, and 18 bindings with a vacancy by 0.07 eV and up to 0.2, and all three heats at saturation were 0.3 to 0.7 eV too high; no compound was checked; no magnet was checked in this functional."}, "notes": ["One atom of As took the place of one of Si or Fe or Co in a ferromagnetic supercell of 72 atoms that repeats every 9.4 Å, and the atoms were relaxed in the fixed cell. Each of three unlike sites was calculated.", "The remaining notes are on the crystal's structure and ground state.", "r²SCAN puts the magnetic metals Cr, Fe and Co too low in energy beside many of their compounds, so one that has been made can seem unstable, most of all where that element is among its competing phases.", "r²SCAN can give a metal moments that are too large, or that the real one lacks, and can choose the wrong order."], "structure": {"cell": {"a": 4.858, "b": 3.82, "c": 7.135}, "sites": [["Fe", "4c", 0.0308, 0.25, 0.2446], ["Co", "4c", 0.1894, 0.25, 0.5694], ["Si", "4c", 0.1999, 0.25, 0.9059]], "relaxed_in": "r²SCAN", "starting_structure": "a calculated one from the Materials Project"}, "values": {"heat_of_solution_from_its_element_eV": null, "heat_of_solution_at_saturation_eV": null, "change_of_volume_Å3_per_solute_atom": null}, "ground_state": {"method": "r²SCAN", "program": "dft", "energy_above_hull_meV_per_atom": 128, "magnetic_order": "ferromagnetic"}, "notes_on_the_results": {"notes": ["With the As on Fe, a check fails. The crystal itself has a lower form, into which the defect lets it relax. With the atom put back, the supercell of 72 atoms relaxes to 6 meV per atom under the crystal, or 0.41 eV in all. There Co has moved furthest, by 0.45 Å, and to within 0.1 Å the space group is Pmn2_1. In a metal, so small a gain may come from the sampling of k-points. It changes the moments of atoms over 5.2 Å away by up to 1.2 μB, so the supercell has left the crystal's magnetic state. So the numbers below are only as calculated, and none counts as a value.", "Its heat of solution on Si is 0.78 eV, counted from black As (space group Cmce, not its usual form). By these energies the host lies above a mixture of other phases, and so can't grow in equilibrium. The conditions that those would set stand in for its growth, and of them the one that favours the solute most is taken, with a chemical potential, counted from the element at 0 K, of −0.42 eV for Si, in equilibrium with solid FeCoSi₂ from the Materials Project and solid Fe₃Co₃Si₂ from the Materials Project. The heat would be 1.43 eV on Fe and 2.24 eV on Co, in the growth that favours each. At saturation the heat on Si is 0.96 eV, with chemical potentials, counted from the elements at 0 K, of −0.18 eV for As and −0.42 eV for Si, in equilibrium with solid FeCoSi₂ from the Materials Project, solid Fe₃Co₃Si₂ from the Materials Project, solid CoAs₃ from the Materials Project and solid Fe₃Si from our own calculations. That heat depends on how stable solid Fe₃Si really is, for which only a predicted structure was used. The higher the heat at saturation, the less dissolves. The host lies 128 meV per atom above its competing phases of other formulas, and is taken as level with them for the chemical potentials, which is a convention: setting them by the host and some of those phases could move a heat by many times that much.", "With the As on Si, relaxing moves the nearest atoms: 5 Co by 0.03 Å outwards on average; 5 Fe by 0.02 Å outwards on average. The As ends 0.05 Å off the site, and as nearest neighbours has 5 Co at 2.33 to 2.55 Å and 5 Fe at 2.49 to 2.60 Å. By the cell's stress and the host's bulk modulus, each atom of As would swell the crystal by 3.3 Å³, or 30% of a mean atom's volume. The As has next to no moment. It changes the crystal's net moment by −0.17 μB.", "With the As on Co, a check fails. Of the 22 atoms over 5.1 Å away, it moves 6 by more than the 0.5 Å that is allowed. The largest such move is Co's 0.70 Å, so the supercell may be too small for it, or the crystal unstable. The crystal itself has a lower form, into which the defect lets it relax. With the atom put back, the supercell of 72 atoms relaxes to 58 meV per atom under the crystal, or 4.20 eV in all. There Co has moved furthest, by 0.71 Å, and to within 0.1 Å the space group is P-1. It changes the moments of atoms over 5.1 Å away by up to 1.3 μB, so the supercell has left the crystal's magnetic state. That bears only on a much dearer site's figure.", "No site between the atoms was calculated. Each cell was relaxed again after the As had been pushed 0.3 Å off its place, so that no symmetry could hold it. That gained no more than 0.02 eV. A lower form may still have been missed. Zero-point motion and the entropy of vibrations are left out."]}, "run_times": {"this_property": ["Choice of a supercell: 2 s on 16 vCPUs (Intel Xeon).", "r²SCAN single point, 8 runs (spin-polarised): from 98 s (12 atoms, 1,080 k-points) to 43 min (72 atoms, 180 k-points) on 16 vCPUs, summing to 2.0 h.", "r²SCAN relaxation in a fixed cell, 9 runs (72 atoms, 24 k-points, spin-polarised): from 2.7 min (5 steps) to 22 min (31 steps) on 16 vCPUs, summing to 75 min.", "Together these used 52 vCPU-hours.", "Its runs, timed or not, include those on the perfect crystal, but not any shared ones behind its elements' energies and its competing phases."]}}